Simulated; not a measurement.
{"formula": "Lu2Pd2Pb", "space_group": "P4/mbm", "property": "phonon spectrum", "method": {"name": "harmonic phonons by finite displacements in r²SCAN", "program": "Our DFT code for the forces and phonopy 4.13 for the interpolation, with our own scripts for the force constants and sums", "known_error": "In our tests of r²SCAN, 11 of 136 crystals with a measured structure had an imaginary mode, and in 7 crystals whose lowest mode was at 20i to 73i cm⁻¹, VASP's lay within 9 cm⁻¹ of it."}, "notes": ["The force constants are from frozen waves at 7 distinct wavevectors, on a superlattice that is at least 14 Å across. The softest waves were calculated again with more k-points.", "The electrons are smeared by 0.15 eV, which weakens any anomaly that comes from the Fermi surface.", "The zone's boundary is listed only where a wave doubles the cell.", "In a metal an imaginary mode can depend on the functional: in our test on a compound without moments, one of about 70i cm⁻¹ in r²SCAN was a real 75 in PBEsol.", "The k-points can move a metal's low modes far: in our tests a denser mesh raised one by half in one metal, and made a large imaginary one real in another.", "The dispersion's lines are in the reciprocal axes of the conventional cell, and run from Γ up to the wave that doubles the primitive cell. A point with * is interpolated, which is least sure for the lowest branches, and can make a real mode imaginary.", "A negative frequency is an imaginary one.", "The vibrations are calculated without spin–orbit coupling, which can shift them with such heavy atoms."], "caution": "Some of these results are doubtful; see the notes after them.", "values": {"has_imaginary_modes": true, "most_imaginary_frequency_cm-1": -18, "most_imaginary_at": "Z", "highest_frequency_cm-1": 170, "optical_frequencies_at_gamma_cm-1": [47, 55, 55, 55, 55, 63, 74, 74, 76, 79, 82, 82, 98, 98, 101, 107, 110, 113, 113, 115, 115, 121, 124, 124, 126, 168, 170], "frequencies_at_zone_boundary_cm-1": {"Z": [-18, 34, 34, 52, 69, 75, 75, 75, 77, 77, 79, 79, 90, 90, 93, 98, 100, 100, 100, 100, 110, 111, 114, 114, 130, 133, 137, 137, 163, 167], "R": [21, 21, 52, 52, 63, 63, 74, 74, 78, 78, 84, 84, 88, 88, 90, 90, 96, 96, 98, 98, 112, 112, 125, 125, 127, 127, 134, 134, 166, 166], "A": [32, 32, 53, 53, 68, 68, 73, 73, 74, 74, 75, 75, 86, 86, 87, 87, 100, 100, 102, 102, 116, 116, 123, 123, 127, 127, 133, 133, 167, 167], "X": [34, 34, 37, 37, 52, 52, 56, 56, 68, 68, 75, 75, 80, 80, 80, 80, 103, 103, 108, 108, 110, 110, 120, 120, 121, 121, 126, 126, 169, 169], "M": [40, 40, 42, 42, 44, 44, 56, 56, 72, 72, 73, 73, 74, 74, 84, 84, 100, 100, 112, 112, 112, 112, 114, 114, 119, 119, 126, 126, 168, 168]}, "dispersion_cm-1": {"(ζ, 0, 0)": {"ζ = 0": [0, 0, 0, 47, 55, 55, 55, 55, 63, 74, 74, 76, 79, 82, 82, 98, 98, 101, 107, 110, 113, 113, 115, 115, 121, 124, 124, 126, 168, 170], "ζ = 1/4*": [18, 19, 36, 46, 48, 53, 55, 55, 64, 68, 75, 76, 79, 81, 83, 92, 99, 106, 106, 108, 112, 112, 116, 117, 123, 124, 124, 124, 168, 170], "ζ = 1/2": [34, 34, 37, 37, 52, 52, 56, 56, 68, 68, 75, 75, 80, 80, 80, 80, 103, 103, 108, 108, 110, 110, 120, 120, 121, 121, 126, 126, 169, 169]}, "(ζ, ζ, 0)": {"ζ = 0": [0, 0, 0, 47, 55, 55, 55, 55, 63, 74, 74, 76, 79, 82, 82, 98, 98, 101, 107, 110, 113, 113, 115, 115, 121, 124, 124, 126, 168, 170], "ζ = 1/4*": [24, 27, 45, 45, 49, 51, 52, 55, 62, 69, 73, 75, 78, 81, 82, 92, 98, 107, 107, 107, 111, 113, 116, 117, 121, 123, 125, 125, 168, 170], "ζ = 1/2": [40, 40, 42, 42, 44, 44, 56, 56, 72, 72, 73, 73, 74, 74, 84, 84, 100, 100, 112, 112, 112, 112, 114, 114, 119, 119, 126, 126, 168, 168]}, "(0, 0, ζ)": {"ζ = 0": [0, 0, 0, 47, 55, 55, 55, 55, 63, 74, 74, 76, 79, 82, 82, 98, 98, 101, 107, 110, 113, 113, 115, 115, 121, 124, 124, 126, 168, 170], "ζ = 1/4*": [41, 41, 51, 52, 52, 63, 63, 66, 73, 73, 79, 80, 85, 85, 94, 94, 94, 98, 99, 105, 105, 105, 119, 119, 127, 127, 128, 129, 166, 169], "ζ = 1/2": [-18, 34, 34, 52, 69, 75, 75, 75, 77, 77, 79, 79, 90, 90, 93, 98, 100, 100, 100, 100, 110, 111, 114, 114, 130, 133, 137, 137, 163, 167]}}, "density_of_states": {"bin_width_cm-1": 10, "percent_of_modes": [0, 0, 1, 3, 6, 8, 6, 15, 9, 9, 10, 10, 12, 3, 0, 0, 7], "percent_imaginary": 0.1}, "mean_frequency_cm-1": null, "zero_point_energy_meV_per_atom": null, "vibrational_entropy_J_per_K_mol_atoms": null, "isochoric_heat_capacity_J_per_K_mol_atoms": null}, "structure": {"cell": {"a": 7.763, "c": 3.531}, "sites": [["Lu", "4g", 0.169, 0.669, 0], ["Pd", "4h", 0.3736, 0.8736, 0.5], ["Pb", "2b", 0, 0, 0.5]], "relaxed_in": "r²SCAN", "starting_structure": "a measured one from the Crystallography Open Database"}, "ground_state": {"method": "r²SCAN", "program": "our DFT code", "energy_above_hull_meV_per_atom": 0, "magnetic_order": "none"}, "notes_on_the_results": {"notes": ["There are imaginary modes at 1 of the 7 wavevectors that were calculated. The lowest calculated mode is 18i cm⁻¹ at Z. It has 55% of its kinetic energy on Pd and 45% on Lu. Pd moves furthest. So the crystal, as calculated, would probably distort at 0 K, unless zero-point motion prevents it. Heat can make such a structure stable, which harmonic phonons can't show.", "The sums over the modes don't count as values, since they need every mode to be real. With every imaginary mode taken as a real one of the same size, the sums over the zone give a mean frequency of 92 cm⁻¹, a zero-point energy of 17.1 meV per atom, and at 298 K an entropy of 47.4 and a heat capacity of 24.5 J/(K·mol of atoms). The lowest gap in the spectrum runs from 137 to 163 cm⁻¹."]}, "run_times": {"this_property": ["Our DFT code, r²SCAN single point (10 atoms, 512 k-points): 23 s on 4 vCPUs (AMD EPYC).", "Our DFT code, r²SCAN single point, 41 runs: from 30 s (10 atoms, 1,536 k-points) to 14 min (40 atoms, 128 k-points) on 16 vCPUs, summing to 3.3 h.", "phonopy, phonon spectrum and thermal properties from given force constants (10 atoms): 2 s on 4 vCPUs (AMD EPYC).", "phonopy, phonon density of states from given force constants (10 atoms): 1 s on 4 vCPUs (AMD EPYC).", "phonopy, phonon dispersion from given force constants (10 atoms): 1 s on 4 vCPUs (AMD EPYC).", "Together these used 53 vCPU-hours."]}}